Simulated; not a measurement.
{"formula": "AlN", "space_group": "P6_3mc", "property": "point defect", "of": {"defect": "As on Al's site"}, "method": {"name": "DD-RSH-CAM supercell at one k-point, with the atoms relaxed from where r²SCAN left them after a search in PBEsol, and corrected for its size, with r²SCAN's changes of energy in a larger supercell of 156 atoms", "program": "VASP 6.6.1, with our DFT code for the band gap and the permittivities, and pydefect 0.10.1 for the correction", "known_error": "This sort of defect wasn't checked systematically, but donors' levels deeper than 0.1 eV were 0.4 eV from measured ones on average, and anion vacancies' 0.2 eV; those tests had no larger supercell and no relaxation in the hybrid. This method failed a later check on impurities of many sorts, though it would have passed without the cases in Ge. It missed 6 of 24 measured levels, and we allowed at most a fifth. With each missed one put at a band edge, it was off by 19% of the gap on average, and a guess of mid-gap by 28%. That leaves out 82 more, which it hadn't settled or hadn't been run for. Of the 17 in hosts other than Ge it missed 3, and was off by 14%, against that guess's 25%."}, "notes": ["Charges from +2 to −4 were calculated, in a supercell of 64 atoms whose images lie 9.6 Å apart. There, at one mean-value k-point, away from Γ, VASP relaxed 27 defect structures with PBEsol, and then, with r²SCAN, the best at each charge that the defect held. A relaxation stops, often at its first step in the second functional, once it is predicted to gain under 4 meV more in the first or 8 meV in the second, and that gain is counted. One that runs out of steps may have up to 50 meV left. The size correction (after Kumagai and Oba) uses a static permittivity of 7.7 to 9.1 by axis.", "Only the nearest neighbours are listed, so longer bonds may be left out.", "The remaining notes are on the crystal's structure and ground state.", "The gap in r²SCAN is typically 20 to 30% too narrow, by our tests."], "caution": "The crystal's structure or ground state is in some doubt; see the notes after the results.", "structure": {"cell": {"a": 3.107, "c": 4.979}, "sites": [["Al", "2b", "1/3", "2/3", 0], ["N", "2b", "1/3", "2/3", 0.3816]], "relaxed_in": "r²SCAN", "starting_structure": "a measured one from the Crystallography Open Database"}, "values": {"host_band_gap_eV": 6.47, "stable_charges": [2, 0, -2, -4], "further_charges_may_be_stable": true, "transition_levels": [{"charges": "+2/0", "above_valence_band_eV": 4.01, "below_conduction_band_eV": 2.46}, {"charges": "0/-2", "above_valence_band_eV": 5.21, "below_conduction_band_eV": 1.26}, {"charges": "-2/-4", "above_valence_band_eV": 6.17, "below_conduction_band_eV": 0.3}]}, "ground_state": {"method": "r²SCAN", "program": "our DFT code", "energy_above_hull_meV_per_atom": 0, "magnetic_order": "none"}, "notes_on_the_results": {"notes": ["VASP then relaxed the perfect cell and seven of the defect's structures in DD-RSH-CAM, on the same lattice. The perfect cell's atoms hardly moved. The valence-band top is the perfect cell's highest level, moved by r²SCAN's step from its k-point to the true top, and the gap of 6.5 eV is DD-RSH-CAM's by our DFT code. DD-RSH-CAM's share of exact exchange falls from 100% at short range to 24% at long range, which is the inverse of the crystal's electronic permittivity, and is half way between at 0.3 Å.", "With r²SCAN, VASP also relaxed the states that are stable or nearly so in a larger supercell, of 156 atoms whose images lie 12.3 Å apart, and corrected them likewise. That changed their energies by −0.06 eV at +2, −0.05 eV at +1, +0.12 eV at 0, +0.07 eV at −1, +0.10 eV at −2, +0.15 eV at −3 and +0.23 eV at −4. DD-RSH-CAM wasn't run in that cell, and its energies at those charges are given the same changes.", "As the Fermi level rises through the gap, the defect's charge goes from +2 to 0, then −2, then −4. (+2/0) lies 4.01 eV above the valence-band top and 2.46 eV below the conduction-band bottom. It takes more than one electron at once (negative U), and there the charge +1 lies 0.43 eV higher. (0/−2) lies 5.21 eV above the valence-band top and 1.26 eV below the conduction-band bottom. It takes more than one electron at once, but there the charge −1 lies 0.07 eV higher, so near that a negative U isn't shown. (−2/−4) lies 6.17 eV above the valence-band top and 0.30 eV below the conduction-band bottom. It takes more than one electron at once, but there the charge −3 lies 0.05 eV higher, so near that a negative U isn't shown.", "Counting from the valence-band top, the study from r²SCAN's energies, in HSE06's gap of 5.6 eV, has (+2/0) at 3.29 eV; (0/−1) at 4.64 eV; (−1/−2) at 4.66 eV. That puts (+2/0) 2.31 eV, (0/−1) 0.96 eV and (−1/−2) 0.94 eV below HSE06's conduction-band bottom.", "At a charge of +2, it has 4 N at 1.80 Å, where Al had 4 N at 1.89 Å. At a charge of 0, it has 3 N at 1.90 Å, where Al had 4 N at 1.89 Å (of which 1 N is now 2.74 Å away), and one N atom has moved 0.8 Å away from the defect's site. At a charge of −2, it has 2 N at 1.97 Å, where Al had 4 N at 1.89 Å (of which 2 N are now 2.54 to 2.88 Å away), and lies 0.5 Å off the site, and one N atom has moved 0.8 Å away from the defect's site. At a charge of −4, it has 2 N at 2.04 to 2.39 Å and 1 Al at 2.39 Å, where Al had 4 N at 1.89 Å (of which 2 N are now 2.89 Å away), and lies 0.7 Å off the site, and one N atom has moved 0.8 Å away from the defect's site.", "The defect's own relaxation in DD-RSH-CAM gained 0.04 eV at +2, 0.03 eV at +1, 0.04 eV at 0, 0.03 eV at −1, 0.03 eV at −2, 0.02 eV at −3 and 0.02 eV at −4.", "The following capture's numbers are only for information, and aren't settled, since one of its two states isn't counted as stable. At a charge of 0 the defect can capture a hole from the valence-band top, which frees 3.58 eV. The atoms then move, by 4.2 amu^½ Å in mass-weighted distance, and give 1.36 eV to phonons, so the emission peaks at 2.22 eV. Of that relaxation, 0.28 eV is the correction for the cell's size, mostly for the ions' polarisation beyond it. The motion and its forces are only those within the cell. By the forces that set off that motion, the phonons' mean energy is 64 meV, and so the Huang–Rhys factor is 21. That makes the band 0.69 eV wide at half its height in the cold, and 0.76 eV at 300 K. The two states' parabolas cross 0.90 eV up, which is the classical barrier to capture without light. Any error in DD-RSH-CAM's gap passes into these energies. This capture is at the level (+1/0), 3.58 eV above the valence-band top and 2.89 eV below the conduction-band bottom. That isn't among the levels above, since the state at a charge of +1 misses being stable by 0.43 eV where it comes nearest. In that state, with one unpaired electron and 90% of the atoms' spin on four N and one As, it has 4 N at 1.95 Å, where Al had 4 N at 1.89 Å.", "The functionals r²SCAN, HSE06 and DD-RSH-CAM agree that this defect can turn positive (a donor level) or negative (an acceptor level), but not on its charges: in r²SCAN it is stable at a charge of +2, 0, −1 and −2; in HSE06 and DD-RSH-CAM at +2, 0, −2 and −4. A level counts here however deep it is, and needn't dope the crystal. Further charges may be stable in HSE06 and DD-RSH-CAM. Of the levels that can be compared, (+2/0) differs most: r²SCAN, HSE06 and DD-RSH-CAM put it 59%, 58% and 62% of the way up their gaps, and differ by 4% of the gap. These results aren't independent: each hybrid starts from r²SCAN's structures and spins and tries no other charge, and r²SCAN takes HSE06's band edges.", "Across a series of dopants on Al's site in this crystal, r²SCAN, HSE06 and DD-RSH-CAM mostly agree on the trend of the levels that all three give as values. Among 11 dopants, 52 pairs of those levels have the same charges and lie at least 5% of the gap apart in some functional, and all three put 49 of these pairs in the same order. That leaves out any level that one of them doesn't settle, on which they may agree less. On whether a dopant can turn positive, negative, both or neither anywhere in the gap, they agree for 10 of the 13 whose stable charges all three give.", "The remaining notes are on the crystal's structure and ground state.", "Only estimates put some other structures of this formula higher, so one may still be lower. They rest partly on a stored DFT result in our DFT code's r²SCAN, and partly on structures that a learned potential relaxed, and DFT didn't."]}, "run_times": {"this_property": ["Our DFT code, r²SCAN DFPT permittivity and Born charges with their ground state (4 atoms, 320 k-points, further k-points of its own for the field's response): 12 s on 4 vCPUs (Intel Xeon).", "Our DFT code, RPA@r²SCAN dielectric matrix at one q-point with its ground state (4 atoms, 18 k-points, 374 empty bands, 150 eV screening cutoff): 3 s on 4 vCPUs (AMD EPYC).", "Our DFT code, DD-RSH-CAM single point (4 atoms, 144 k-points): 3 s on 16 vCPUs (AMD EPYC).", "Our DFT code, r²SCAN single point (4 atoms, 320 k-points): 4 s on 4 vCPUs (AMD EPYC).", "Our DFT code, HSE06 single point (4 atoms, 144 k-points): 3 s on 16 vCPUs (AMD EPYC).", "Our DFT code, r²SCAN single point with band energies (4 atoms, 600 k-points, bands at 4 k-points): 4 s on 4 vCPUs (AMD EPYC).", "Our DFT code, r²SCAN DFPT Γ-point phonons, permittivity and Born charges with their ground state (4 atoms, 320 k-points, further k-points of its own for the field's response): 8 s on 4 vCPUs (Intel Xeon).", "pydefect, finite-size charge corrections, 42 runs: 1 to 3 s each on 4 vCPUs, summing to 79 s.", "Its runs, timed or not, include those on the perfect crystal, and the semilocal search for the defect's structures."]}}